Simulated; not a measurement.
{"formula": "Cu2HgSnTe2S2", "space_group": "C2", "property": "lattice thermal conductivity", "of": {"temperature_K": 300}, "method": {"name": "the phonons' Boltzmann equation with three-phonon, four-phonon and isotope scattering but none by electrons, and wave-like tunnelling between branches, on forces from r²SCAN+rVV10", "program": "The DFT code, phono3py 4.13 and FourPhonon 1.3, with our own scripts for the force constants", "known_error": "In our test of r²SCAN near 300 K on 44 crystals that are bonded in three dimensions, it lay typically 13% above single crystals' measured values and 50% above polycrystals', and one in ten was off by a factor of 2. None of those was a metal or a magnet, or held hydrogen."}, "notes": ["Te and S are ordered here on sites with like surroundings, over which a real sample may mix them at random. The conductivity is the ordered model's. Scattering by disorder is left out, so the disordered alloy's may be several times lower, above all where it mixes unlike masses.", "The conductivity is a mean over directions, for the perfect lattice as it is at 0 K, whether or not that survives to this temperature.", "The force constants were fitted to the forces in 178 randomly displaced supercells, without the long-range forces of Born charges, which need a gap.", "The strongest bonds set the cubic forces' share, which says little of a loosely held atom.", "The carriers' medians are weighted by the heat that each mode carries, and that of the free path needn't be the product of the other two. These medians follow whichever modes still carry the heat, so more scattering can raise them.", "Branches are counted from the lowest at each wavevector.", "The phonons' mesh has 1,210 wavevectors, and a listed mode's share of the heat is that of all its equivalent wavevectors together. The modes nearest Γ also stand for the longer waves that the mesh misses, so their shares, and those of the lowest frequencies, depend on the mesh. The four-phonon rates are sampled at random, so the lifetime and share of a mode that is scattered mostly that way can be far off.", "Tunnelling between branches is in the conductivity, and is left out of the shares of the heat and of the medians.", "The heat capacity and the diffusivity too are the vibrations' alone.", "The supercells' electrons are smeared by 0.2 eV, which weakens any anomaly that comes from the Fermi surface.", "Wavevectors q are in the reciprocal axes of the conventional cell.", "The values leave out spin–orbit coupling.", "The remaining notes are on the crystal's structure and ground state.", "r²SCAN+rVV10 puts Cu's and Ag's filled d levels too high, so such a compound's gap is typically 0.6 to 1.1 eV too narrow, and can close."], "values": {"conductivity_W_per_m_K": 1.6, "conductivity_by_axis_W_per_m_K": {"a": 1.5, "b": 1.6, "c": 1.7}, "principal_conductivities_W_per_m_K": [1.3, 1.6, 1.8], "isotopically_pure_conductivity_W_per_m_K": 1.6, "conductivity_in_100_nm_grains_W_per_m_K": 0.97, "conductivity_by_axis_within_one_100_nm_grain_W_per_m_K": {"a": 0.84, "b": 1.1, "c": 1.1}, "frequency_below_which_heat_is_carried_in_100_nm_grains_cm-1": {"50%": 35, "90%": 87}, "percent_of_heat_by_the_lowest_three_branches_in_100_nm_grains": 53, "lattice_thermal_diffusivity_mm2_per_s": 1.0, "isochoric_heat_capacity_MJ_per_m3_K": 1.57, "heat_carriers": {"median_free_path_nm": 44, "median_speed_km_per_s": 1.6, "median_lifetime_ps": 30, "percent_of_heat_capacity_that_carries_half_the_heat": 0.42}, "frequency_below_which_heat_is_carried_cm-1": {"50%": 22, "90%": 72}, "percent_of_heat_by_frequency_cm-1": {"0 to 10": 7, "10 to 20": 35, "20 to 30": 22, "30 to 40": 6, "40 to 50": 8, "50 to 60": 8, "60 to 70": 3, "70 to 80": 2, "80 to 90": 3, "90 to 100": 3, "over 100": 3}, "percent_of_heat_by_branch": {"1": 31, "2": 26, "3": 13, "4": 6, "5": 7, "6": 4, "7 to 24": 13}, "modes_that_carry_the_most_heat": [{"branch": 1, "at": "q = (0, 0, 1/11)", "equivalent_wavevectors": 2, "frequency_cm-1": 10, "speed_km_per_s": 2.0, "lifetime_ps": 220, "percent_of_heat": 3.7}, {"branch": 3, "at": "q = (1/5, 0, 0)", "equivalent_wavevectors": 2, "frequency_cm-1": 20, "speed_km_per_s": 3.4, "lifetime_ps": 71, "percent_of_heat": 3.4}, {"branch": 2, "at": "q = (1/5, 0, 0)", "equivalent_wavevectors": 2, "frequency_cm-1": 12, "speed_km_per_s": 1.9, "lifetime_ps": 200, "percent_of_heat": 3.1}, {"branch": 1, "at": "q = (1/5, 0, −1/11)", "equivalent_wavevectors": 2, "frequency_cm-1": 9, "speed_km_per_s": 1.8, "lifetime_ps": 210, "percent_of_heat": 2.8}, {"branch": 2, "at": "q = (0, 1/11, 1/11)", "equivalent_wavevectors": 4, "frequency_cm-1": 14, "speed_km_per_s": 2.0, "lifetime_ps": 88, "percent_of_heat": 2.5}, {"branch": 1, "at": "q = (1/5, 1/11, −1/11)", "equivalent_wavevectors": 4, "frequency_cm-1": 13, "speed_km_per_s": 1.5, "lifetime_ps": 150, "percent_of_heat": 2.4}, {"branch": 2, "at": "q = (0, 1/11, 0)", "equivalent_wavevectors": 2, "frequency_cm-1": 11, "speed_km_per_s": 2.1, "lifetime_ps": 140, "percent_of_heat": 2.3}, {"branch": 3, "at": "q = (0, 0, 1/11)", "equivalent_wavevectors": 2, "frequency_cm-1": 21, "speed_km_per_s": 3.5, "lifetime_ps": 44, "percent_of_heat": 2.3}], "heat_capacity_weighted_anharmonic_linewidth_percent_of_frequency": 2.7, "cubic_forces_at_classical_thermal_displacements_percent_of_harmonic": 24, "four_phonon_percent_of_heat_carrying_phonons_scattering": 26, "tunnelling_percent_of_conductivity": 4}, "structure": {"cell": {"a": 12.928, "b": 5.87, "c": 5.886, "beta": 116}, "sites": [["Cu", "4c", 0.2498, 0, 0.3033], ["Hg", "2a", 0, 0.4863, 0], ["Sn", "2b", 0, 0.0386, 0.5], ["Te", "4c", 0.1473, 0.763, 0.8891], ["S", "4c", 0.1383, 0.251, 0.3928]], "relaxed_in": "r²SCAN+rVV10", "starting_structure": "a calculated one from the Open Quantum Materials Database"}, "ground_state": {"method": "r²SCAN+rVV10", "program": "dft", "energy_above_hull_meV_per_atom": 53, "magnetic_order": "none"}, "notes_on_the_results": {"notes": ["The direction of the lowest principal value lies 12° from the normal to b and c.", "In r²SCAN+rVV10 the crystal has no gap, or one of under 0.1 eV. Heat that electrons carry, which is most of a good metal's, is left out, and so is their scattering of phonons. In our test, InAs, InSb and black phosphorus, whose calculated gaps are under 0.1 eV, came within 13% of their measured conductivities. Cu, TiC and θ-TaN came within 15% of the lattice's part in published calculations that have that scattering, but W was 4 times as high. Al was about 2 to 3.5 times as high as published even without it. TiN, HfN, TaC and NbC, which were checked for their high values, were 4 to 9 times as high as published lattice parts.", "The conductivity would be 42% higher without four-phonon scattering, and 1% lower in the relaxation-time approximation.", "Our own correction for the longest sound waves, which phono3py's mesh samples poorly, gives 16% of the conductivity.", "The grains' walls are taken to scatter every phonon. The conductivity in grains includes 0.06 W/(m K) of tunnelling, which was calculated again with the walls' scattering added to the modes' widths. The values by axis within one grain include tunnelling.", "Tunnelling isn't calculated again for the mean values without four-phonon scattering and with one isotope of each element, but is held at 0.06 W/(m K).", "By the fitted force constants, the lowest optical mode at Γ is 38 cm⁻¹, with 52% of its kinetic energy on Hg, 22% on Te and 21% on Cu; and the lowest mode of the waves that double the cell, at the zone-boundary point q = (1, 0, 0), is 27 cm⁻¹, with 64% of its kinetic energy on Hg, 15% on Te and 10% on Cu. Under 40 cm⁻¹ the fit can be off by tens of cm⁻¹, and can hide a weak instability. A mode can be low because its atoms are heavy, so these shares needn't show which atom is held most loosely.", "A separate calculation of its harmonic spectrum, by frozen waves, found no imaginary mode at its own wavevectors."]}, "run_times": {"this_property": ["Drawing of randomly displaced supercells: 1 s on 4 vCPUs (AMD EPYC).", "r²SCAN+rVV10 single point, 182 runs: from 12 s (24 atoms, 32 k-points) to 69 s (40 atoms, 60 k-points) on 16 vCPUs (AMD EPYC), summing to 87 min.", "phono3py and FourPhonon, phonon Boltzmann transport with three-phonon scattering and randomly sampled four-phonon processes, after a fit of force constants to given forces (8 atoms, 1,210 three-phonon q-points): 5.1 min on 16 vCPUs (Intel Xeon).", "Together these used 25 vCPU-hours."]}}